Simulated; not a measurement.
{"formula": "C6H6N4O", "space_group": "P2_1/c", "property": "Bader charges", "method": {"name": "r²SCAN+rVV10, with Bader's analysis of the density", "program": "our DFT code", "known_error": "In our tests on over 100 crystals, our DFT code's and VASP's mean charges of an element differed by 0.01 e in the median, and by about 0.3 e at most, in perchlorates, where our DFT code's match a calculation with all the electrons."}, "notes": ["Sites are numbered by element in the order of the structure's list, and are given only where an element's atoms differ by 0.05 e or more.", "A Bader charge is not an oxidation state: in a salt it's usually smaller, and in an alloy it also counts how the atoms share the space.", "Our own script averages the atoms' charges, and gives any maximum of the density on a bond between two like atoms of a non-metal or metalloid to those atoms.", "The remaining notes are on the crystal's structure and ground state.", "In a crystal of molecules, the gap in r²SCAN+rVV10 was typically 35 to 45% narrower than by G₀W₀ in our tests."], "values": {"mean_charges_e": {"C": 0.78, "H": 0.28, "O": -1.25, "N": -1.28}, "charges_of_unlike_sites_e": {"C1": 0.95, "C2": 1.5, "C3": 0.59, "C4": -0.05, "C5": 0.97, "C6": 0.71, "H1": 0.07, "H2": 0.06, "H3": 0.51, "H4": 0.48, "H5": 0.08, "H6": 0.5, "N1": -1.3, "N2": -1.25, "N3": -1.31, "N4": -1.27}, "mean_basin_volumes_Å3": {"C": 8.6, "H": 4.7, "O": 15.9, "N": 18.1}}, "structure": {"cell": {"a": 4.628, "b": 17.034, "c": 8.613, "beta": 90.99}, "sites": [["C", "4e", 0.0144, 0.1981, 0.2633], ["C", "4e", 0.1584, 0.1466, 0.878], ["C", "4e", 0.24, 0.2129, 0.3713], ["C", "4e", 0.2922, 0.0689, 0.9152], ["C", "4e", 0.297, 0.0735, 0.3994], ["C", "4e", 0.3753, 0.151, 0.4454], ["H", "4e", 0.2096, 0.025, 0.8339], ["H", "4e", 0.2232, 0.0525, 0.0317], ["H", "4e", 0.3282, 0.61, 0.8932], ["H", "4e", 0.3598, 0.7111, 0.9011], ["H", "4e", 0.527, 0.071, 0.9139], ["H", "4e", 0.453, 0.7004, 0.5798], ["O", "4e", 0.0942, 0.6542, 0.666], ["N", "4e", 0.1708, 0.6821, 0.324], ["N", "4e", 0.2383, 0.0101, 0.3633], ["N", "4e", 0.3319, 0.2103, 0.9007], ["N", "4e", 0.4134, 0.658, 0.9462]], "relaxed_in": "r²SCAN+rVV10", "starting_structure": "a measured one from the Crystallography Open Database"}, "ground_state": {"method": "r²SCAN+rVV10", "program": "our DFT code", "energy_above_hull_meV_per_atom": 262, "magnetic_order": "none"}, "notes_on_the_results": {"notes": ["The remaining notes are on the crystal's structure and ground state.", "Its volume ends 7% smaller than in the measured structure from which it began. The calculation leaves out thermal and zero-point expansion."]}, "run_times": {"this_property": ["Our DFT code, r²SCAN+rVV10 single point with Bader charges (68 atoms, 64 k-points): 37 s on 16 vCPUs (AMD EPYC)."]}}